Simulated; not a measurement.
{"formula": "In4Se3S2", "space_group": "C2/m", "property": "shifts of the vibrations at Γ with pressure", "method": {"name": "harmonic modes at Γ, from force constants by displacements in r²SCAN+rVV10, in cells with 2% less and more volume, with the shape and atoms relaxed", "program": "The DFT code, with our own scripts for the modes and their slopes", "known_error": "In our only test on a metal, Sb, the slope was nearly twice the measured one, while in 14 insulators without moments, half of 62 measured slopes, all under 10 cm⁻¹ per GPa, were met within 0.4."}, "notes": ["A Grüneisen parameter is −d ln ν/d ln V, and a slope is that times the frequency over the bulk modulus, both at zero pressure and 0 K.", "In our tests, two codes' Grüneisen parameters differed by up to 0.15 for lines above 170 cm⁻¹, and mostly by up to 0.4 for those from 90 to 150, and none under 90 was compared. For a line near 90 cm⁻¹ that pressure softens fast, they were −5.9 and −4.4.", "In our tests on 20 non-magnetic metals in r²SCAN, 1.5 times the k-points along each axis changed the highest line's Grüneisen parameter by 3% or less in 18, and by 10 and 14% in the other two.", "The cell's angles change too, so the axes' changes needn't add up to the volume's.", "The k-points can move a metal's low modes far: in our tests a denser mesh raised one by half in one metal, and made a large imaginary one real in another."], "caution": "Some of these results are doubtful; see the notes after them.", "values": {"highest_mode_slope_cm-1_per_GPa": 4.5, "highest_mode_gruneisen_parameter": 0.86, "least_gruneisen_parameter_of_modes_from_50_cm-1": 0.46, "modes": [{"frequency_cm-1": 58, "symmetry": "Ag", "allowed_in": "Raman", "gruneisen_parameter": 1.8, "slope_cm-1_per_GPa": 2.0, "kinetic_energy_and_motion": "In 77%"}, {"frequency_cm-1": 66, "symmetry": "Bg", "allowed_in": "Raman", "gruneisen_parameter": 0.7, "slope_cm-1_per_GPa": 0.9, "kinetic_energy_and_motion": "In 75%, Se 17%"}, {"frequency_cm-1": 68, "symmetry": "Ag", "allowed_in": "Raman", "gruneisen_parameter": 1.9, "slope_cm-1_per_GPa": 2.6, "kinetic_energy_and_motion": "In 86%"}, {"frequency_cm-1": 69, "symmetry": "Au", "allowed_in": "infrared", "gruneisen_parameter": 1.7, "slope_cm-1_per_GPa": 2.4, "kinetic_energy_and_motion": "In 72%, Se 16%"}, {"frequency_cm-1": 84, "symmetry": "Bu", "allowed_in": "infrared", "gruneisen_parameter": 1.4, "slope_cm-1_per_GPa": 2.4, "kinetic_energy_and_motion": "Se 52%, In 46%"}, {"frequency_cm-1": 87, "symmetry": "Bg", "allowed_in": "Raman", "gruneisen_parameter": 1.7, "slope_cm-1_per_GPa": 2.9, "kinetic_energy_and_motion": "In 77%, Se 17%"}, {"frequency_cm-1": 92, "symmetry": "Bu", "allowed_in": "infrared", "gruneisen_parameter": 2.2, "slope_cm-1_per_GPa": 4.1, "kinetic_energy_and_motion": "In 81%"}, {"frequency_cm-1": 111, "symmetry": "Bu", "allowed_in": "infrared", "gruneisen_parameter": 1.7, "slope_cm-1_per_GPa": 3.8, "kinetic_energy_and_motion": "Se 48%, In 47%; stretches In–Se"}, {"frequency_cm-1": 111, "symmetry": "Ag", "allowed_in": "Raman", "gruneisen_parameter": 1.4, "slope_cm-1_per_GPa": 3.0, "kinetic_energy_and_motion": "Se 67%, In 30%"}, {"frequency_cm-1": 124, "symmetry": "Ag", "allowed_in": "Raman", "gruneisen_parameter": 2.0, "slope_cm-1_per_GPa": 5.1, "kinetic_energy_and_motion": "In 61%, Se 38%"}, {"frequency_cm-1": 125, "symmetry": "Bu", "allowed_in": "infrared", "gruneisen_parameter": 2.3, "slope_cm-1_per_GPa": 5.8, "kinetic_energy_and_motion": "Se 82%, In 17%; stretches In–Se"}, {"frequency_cm-1": 128, "symmetry": "Au", "allowed_in": "infrared", "gruneisen_parameter": 2.4, "slope_cm-1_per_GPa": 6.2, "kinetic_energy_and_motion": "Se 53%, In 47%; stretches In–Se"}, {"frequency_cm-1": 134, "symmetry": "Au", "allowed_in": "infrared", "gruneisen_parameter": 1.8, "slope_cm-1_per_GPa": 4.9, "kinetic_energy_and_motion": "Se 99%; stretches In–Se"}, {"frequency_cm-1": 136, "symmetry": "Bg", "allowed_in": "Raman", "gruneisen_parameter": 2.3, "slope_cm-1_per_GPa": 6.2, "kinetic_energy_and_motion": "Se 66%, In 34%; stretches In–Se"}, {"frequency_cm-1": 139, "symmetry": "Bu", "allowed_in": "infrared", "gruneisen_parameter": 3.1, "slope_cm-1_per_GPa": 8.8, "kinetic_energy_and_motion": "Se 82%, In 17%; stretches In–Se"}, {"frequency_cm-1": 142, "symmetry": "Bu", "allowed_in": "infrared", "gruneisen_parameter": 2.0, "slope_cm-1_per_GPa": 5.7, "kinetic_energy_and_motion": "Se 50%, In 46%; stretches In–Se"}, {"frequency_cm-1": 144, "symmetry": "Ag", "allowed_in": "Raman", "gruneisen_parameter": 1.1, "slope_cm-1_per_GPa": 3.3, "kinetic_energy_and_motion": "In 59%, Se 34%; stretches In–Se"}, {"frequency_cm-1": 153, "symmetry": "Ag", "allowed_in": "Raman", "gruneisen_parameter": 1.6, "slope_cm-1_per_GPa": 5.1, "kinetic_energy_and_motion": "In 64%, Se 35%; stretches In–Se"}, {"frequency_cm-1": 198, "symmetry": "Au", "allowed_in": "infrared", "gruneisen_parameter": 0.46, "slope_cm-1_per_GPa": 1.9, "kinetic_energy_and_motion": "S 79%, In 20%; stretches In–S"}, {"frequency_cm-1": 206, "symmetry": "Bu", "allowed_in": "infrared", "gruneisen_parameter": 1.47, "slope_cm-1_per_GPa": 6.1, "kinetic_energy_and_motion": "S 84%; stretches In–S"}, {"frequency_cm-1": 212, "symmetry": "Bg", "allowed_in": "Raman", "gruneisen_parameter": 0.51, "slope_cm-1_per_GPa": 2.2, "kinetic_energy_and_motion": "S 85%; stretches In–S"}, {"frequency_cm-1": 233, "symmetry": "Ag", "allowed_in": "Raman", "gruneisen_parameter": 0.77, "slope_cm-1_per_GPa": 3.6, "kinetic_energy_and_motion": "S 78%, In 21%; stretches In–S"}, {"frequency_cm-1": 238, "symmetry": "Bu", "allowed_in": "infrared", "gruneisen_parameter": 0.69, "slope_cm-1_per_GPa": 3.3, "kinetic_energy_and_motion": "S 79%, In 19%; stretches In–S"}, {"frequency_cm-1": 259, "symmetry": "Ag", "allowed_in": "Raman", "gruneisen_parameter": 0.86, "slope_cm-1_per_GPa": 4.5, "kinetic_energy_and_motion": "S 99%; stretches In–S"}], "bulk_modulus_GPa": 49, "percent_change_of_axes_for_1_percent_of_volume": {"a": 0.43, "b": 0.19, "c": 0.43}}, "structure": {"cell": {"a": 13.276, "b": 3.928, "c": 9.777, "beta": 120.74}, "sites": [["In", "4i", 0.2048, 0, 0.3176], ["In", "4i", 0.3993, 0, 0.1067], ["Se", "2a", 0, 0, 0], ["Se", "4i", 0.1943, 0, 0.7908], ["S", "4i", 0.3886, 0, 0.6094]], "relaxed_in": "r²SCAN+rVV10", "starting_structure": "a calculated one from the Alexandria database"}, "ground_state": {"method": "r²SCAN+rVV10", "program": "dft", "energy_above_hull_meV_per_atom": 57, "magnetic_order": "none"}, "notes_on_the_results": {"notes": ["If it's really a metal, free electrons largely hide the infrared lines.", "A separate calculation of its harmonic spectrum, by frozen waves, found no imaginary mode at its own wavevectors."]}, "run_times": {"this_property": ["r²SCAN+rVV10 relaxation in a fixed cell, 7 runs (9 atoms, 432 k-points): from 33 s (4 steps) to 66 s (5 steps) on 16 vCPUs (Intel Xeon), summing to 5.2 min.", "r²SCAN+rVV10 finite-difference Γ-point phonons with their ground state, 3 runs (9 atoms, 432 k-points): 5.7 to 15 min each on 16 vCPUs, summing to 30 min.", "Together these used 9.5 vCPU-hours."]}}